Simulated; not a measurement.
{"formula": "Ba2In2O5", "space_group": "Ima2", "property": "surface energy and band edges", "of": {"face": "(1 0 1)", "terminations": ["half a plane of In, with BaO2 at 0.66 Å beneath it as cut", "half a plane of In, with Ba at 0.59 Å beneath it as cut"]}, "method": {"name": "r²SCAN on a slab", "program": "dft"}, "notes": ["The cut leaves half of one plane on each side, and a face that ends in a whole plane can have very different values.", "The cut breaks 14.7 Ba–O (2.77 to 3.19 Å) and 7.3 In–O (2.09 to 2.32 Å) bonds per nm², for the two new faces together.", "The slab's two sides differ, so its energy and stress are their means, and any pair of numbers is in the order of the terminations.", "The slab is bare and stoichiometric. A learned potential (PET-OMat) chose its cut.", "The remaining notes are on the crystal's structure and ground state.", "The gap of an oxide of Zn, Cd, In or tetravalent Sn in r²SCAN is often half the real one."], "caution": "Some of these results are doubtful; see the notes after them.", "structure": {"cell": {"a": 16.709, "b": 6.135, "c": 5.983}, "sites": [["Ba", "8c", 0.1089, 0.0152, 0], ["In", "4a", 0, 0, 0.4952], ["In", "4b", 0.25, 0.5632, 0.0263], ["O", "4b", 0.25, 0.6332, 0.3686], ["O", "8c", 0.008, 0.7459, 0.2488], ["O", "8c", 0.1371, 0.0537, 0.4741]], "relaxed_in": "r²SCAN", "starting_structure": "a calculated one from the Materials Project", "slab": {"atoms": 108, "thickness_A": 16.9, "surface_cell": {"a": 6.13, "b": 17.75, "gamma": 90.0}}}, "values": {"mean_surface_energy_J_per_m2": null, "ionisation_energy_eV": null, "electron_affinity_eV": null}, "ground_state": {"method": "r²SCAN", "program": "dft", "energy_above_hull_meV_per_atom": 1, "magnetic_order": "none"}, "notes_on_the_results": {"notes": ["As cut, the slab has an electric field inside, from a polar cut or from charge that passes between its sides, and it wasn't relaxed. Another termination of this face needn't have one. Such a field tilts a slab's levels, and makes its energy depend on its thickness. So its figures are unreliable, and none is given as a value.", "The remaining notes are on the crystal's structure and ground state.", "Learned potentials relaxed some other structures of this formula and put them higher, and DFT didn't calculate them, so one may still be lower."], "on_the_method": {"known_error": "None applies, since it gives no value."}}, "run_times": {"this_property": ["The learned potential PET-OMat, screening and relaxations of candidate slabs, 4 runs (at most 128 atoms): from 70 s (1 face) to 6.7 min (12 faces) on 16 vCPUs (AMD EPYC), summing to 12 min.", "r²SCAN single point, 23 runs: from 18 s (36 atoms, 40 k-points) to 11 min (90 atoms, 42 k-points, cell with vacuum) on 16 vCPUs, summing to 64 min.", "r²SCAN single point, 4 runs (18 atoms): from 12 s (48 k-points) to 33 s (108 k-points) on 4 vCPUs (AMD EPYC), summing to 83 s.", "r²SCAN single point, 2 runs (108 atoms, cell with vacuum): 8.3 min (30 k-points) and 12 min (36 k-points) on 32 vCPUs (AMD EPYC).", "r²SCAN relaxation in a fixed cell, 4 runs (cell with vacuum): from 3.2 min (54 atoms, 4 k-points, 11 steps) to 24 min (90 atoms, 9 k-points, 8 steps) on 16 vCPUs (AMD EPYC), summing to 43 min.", "r²SCAN single point with band energies, 2 runs (cell with vacuum): 8.6 min (108 atoms, 6 k-points, bands at 14 k-points) and 12 min (90 atoms, 12 k-points, bands at 17 k-points) on 16 vCPUs (AMD EPYC).", "r²SCAN single point with band energies, 2 runs (18 atoms, bands at 1 k-point): 10 s (32 k-points) and 13 s (64 k-points) on 4 vCPUs (AMD EPYC).", "HSE06 single point, 2 runs: 3.2 min (18 atoms, 64 k-points) and 31 min (54 atoms, 4 k-points, cell with vacuum) on 16 vCPUs.", "HSE06 single point (72 atoms, 4 k-points, cell with vacuum): 26 min on 32 vCPUs (AMD EPYC).", "Together these used 71 vCPU-hours.", "These runs were for 6 cuts of its faces together."]}}